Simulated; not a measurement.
{"formula": "InGaAl2S6", "space_group": "C2/c", "property": "spin–orbit splittings at the band edges", "method": {"name": "r²SCAN with spin–orbit coupling", "program": "dft", "known_error": "In our tests on 11 semiconductors with no atom heavier than tellurium, r²SCAN's split-off energies were typically 5% under the measured ones (in Carrier and Wei, arXiv:cond-mat/0403409), while its gaps are usually too narrow, and its spin splittings have had only one test against measurement (Sakano et al., arXiv:1205.3005)."}, "notes": ["The bands, and so the gap, were made self-consistent with spin–orbit coupling, with no atom moved.", "The crystal has an inversion, which with time reversal keeps every level twofold, so no band's spins are split.", "Coordinates of k are in the reciprocal axes of the conventional cell.", "The remaining notes are on the crystal's structure and ground state.", "The gap in r²SCAN is typically 20 to 30% too narrow, by our tests."], "values": {"r²SCAN_gap_without_the_coupling_eV": 1.84, "r²SCAN_gap_with_the_coupling_eV": 1.84, "valence_top_at": "zone-boundary point k = (0, 1, 0)", "conduction_bottom_at": "Γ", "valence_spin_splitting_meV": 0, "valence_spin_splitting_coefficient_α_eV_Å": 0, "conduction_spin_splitting_meV": 0, "conduction_spin_splitting_coefficient_α_eV_Å": 0}, "structure": {"cell": {"a": 13.056, "b": 11.873, "c": 6.667, "beta": 116.07}, "sites": [["In", "4e", 0, 0.2271, 0.25], ["Ga", "4e", 0, 0.8191, 0.25], ["Al", "8f", 0.2023, 0.428, 0.2238], ["S", "8f", 0.104, 0.0941, 0.593], ["S", "8f", 0.1336, 0.2528, 0.0793], ["S", "8f", 0.1445, 0.4275, 0.4915]], "relaxed_in": "r²SCAN", "starting_structure": "a calculated one from the Alexandria database"}, "ground_state": {"method": "r²SCAN", "program": "dft", "energy_above_hull_meV_per_atom": 101, "magnetic_order": "none"}, "notes_on_the_results": {"notes": ["Without the coupling, neither edge is a threefold level that lies clear of the other bands, so no split-off energy is given."]}, "run_times": {"this_property": ["r²SCAN+SOC single point with band energies (20 atoms, 24 k-points, with a search for the band edges over many further k-points): 17 s on 16 vCPUs (AMD EPYC)."]}}